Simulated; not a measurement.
{"formula": "TaFeNi", "space_group": "Imma", "property": "relaxed structure and formation energy", "method": {"name": "r²SCAN", "program": "dft", "known_error": "On magnetic metals in our tests, it missed measured formation enthalpies by 0.08 eV per atom and volumes by 2% on average. Its competing phases and elements may have used any of our builds. Put on one zero, their energies agreed within 0.13 meV per atom in nine of ten, but about one magnetic run in fifty ended in another state."}, "notes": ["A learned potential took the relaxation's first steps, and DFT finished it. No distortion of lower symmetry was looked for, except any that an order of spins or orbitals brings, so the crystal may be unstable against one.", "The values with spin–orbit coupling rest on a further run, with no atom moved and the spins started along c. All the others leave it out.", "The hull is built from a list of measured and predicted phases of these elements, in the same method. Most of those were relaxed by a learned potential and then loosely by DFT, which in a few left the potential's cell as it was.", "In our tests the cohesive energies of 22 transition metals missed by 0.4 eV per atom on average, and a compound carries its elements' errors in proportion.", "The states at the Fermi level are averaged over about 0.1 eV.", "The formation energy is relative to bcc Ta, ferromagnetic bcc Fe and ferromagnetic fcc Ni.", "Our list of phases has no other structure of this formula, so none was compared.", "r²SCAN puts the magnetic metals Cr, Fe and Co too low in energy beside many of their compounds, so one that has been made can seem unstable, most of all where that element is among its competing phases. In our tests, the formation energies of CoSb, Co₂P, Zr₂Co, HfCo₂, FeGe, FeSi and Cr₃Si lay about 0.1 to 0.2 eV per atom above measured ones, but those of Pt's alloys with Cr or Fe (CrPt₃, FePt, FePt₃ and Fe₃Pt) lay about as far below.", "r²SCAN can give a metal moments that are too large, or that the real one lacks, and can choose the wrong order."], "caution": "Some of these results are doubtful; see the notes after them.", "structure": {"cell": {"a": 4.748, "b": 4.799, "c": 6.853}, "sites": [["Ta", "4e", 0, 0.25, 0.6235], ["Fe", "4c", 0.25, 0.25, 0.25], ["Ni", "4a", 0, 0, 0]], "relaxed_in": "r²SCAN", "before_relaxation": {"source": "a calculated one from the Alexandria database", "space_group": "Imma", "cell": {"a": 4.754, "b": 4.785, "c": 6.85}, "sites": [["Ta", "4e", 0, 0.25, 0.6236], ["Fe", "4c", 0.25, 0.25, 0.25], ["Ni", "4a", 0, 0, 0]]}}, "values": {"formation_energy_eV_per_atom": -0.122, "energy_above_hull_meV_per_atom": 81, "cohesive_energy_eV_per_atom": 5.88, "band_gap_eV": 0.0, "states_at_fermi_level_per_eV_per_atom": 1.17, "unenhanced_sommerfeld_coefficient_mJ_per_K2_per_mol_of_atoms": 2.77, "density_g_per_cm3": 12.57, "volume_Å3_per_atom": 13.02, "magnetic_order": "antiferromagnetic", "kind_of_order_is_decided_in_this_method": true, "net_moment_μB_per_formula_unit": 0.0, "formation_energy_with_spin_orbit_eV_per_atom": -0.125, "band_gap_with_spin_orbit_eV": 0.0, "states_at_fermi_level_with_spin_orbit_per_eV_per_atom": 1.17, "dimensions_of_bonding": 3, "is_polar": false, "nearest_neighbours_Å": {"Fe–Fe": 2.37, "Ni–Ni": 2.4, "Ta–Ni": 2.79}, "neighbours": {"Ta": "6 Ni (4 at 2.79 and 2 at 2.85 Å), 6 Fe (4 at 2.81 and 2 at 2.82 Å) and 4 Ta at 2.94 Å", "Fe": "2 Fe at 2.37 Å, 4 Ni at 2.41 Å and 6 Ta (4 at 2.81 and 2 at 2.82 Å) [icosahedron]", "Ni": "2 Ni at 2.40 Å, 4 Fe at 2.41 Å and 6 Ta (4 at 2.79 and 2 at 2.85 Å) [icosahedron]"}, "lowest_mixture_of_other_formulas": [{"formula": "TaFe2", "space_group": "P6_3/mmc", "share_of_atoms": 0.5, "formation_energy_eV_per_atom": -0.083, "structure_is_from": "the Materials Project"}, {"formula": "TaNi3", "space_group": "I4/mmm", "share_of_atoms": 0.4, "formation_energy_eV_per_atom": -0.341, "structure_is_from": "the Materials Project"}, {"formula": "Ta2Ni", "space_group": "I4/mcm", "share_of_atoms": 0.1, "formation_energy_eV_per_atom": -0.253, "structure_is_from": "the Materials Project"}], "energy_above_that_mixture_meV_per_atom": 81}, "notes_on_the_results": {"notes": ["In its magnetic order, a distortion strains the crystal by up to 0.3%, which is averaged out in the structure that is given."]}, "run_times": {"relaxation_and_ground_state": ["The learned potential PET-OMat, first guess at the structure, which DFT may not use (6 atoms): 13 s on 4 vCPUs (AMD EPYC).", "r²SCAN single point, 2 runs (6 atoms, spin-polarised): 15 s (5×5×5 k-mesh) and 50 s (576 k-points, light settings) on 4 vCPUs (Intel Xeon).", "r²SCAN relaxation, 3 runs (spin-polarised): from 20 s to 21 s (both of those: 12 atoms, 240 k-points, 5 steps) on 16 vCPUs, summing to 62 s.", "r²SCAN single point, 6 runs (6 atoms): from 11 s (576 k-points, light settings) to 41 s (1,152 k-points, spin-polarised) on 4 vCPUs (Intel Xeon), summing to 2.5 min.", "r²SCAN single point, 13 runs (spin-polarised): from 7 s (12 atoms, 288 k-points, light settings) to 57 s (12 atoms, 576 k-points) on 16 vCPUs, summing to 4.0 min.", "r²SCAN single point with band energies (12 atoms, 576 k-points, bands at 392 k-points, spin-polarised): 37 s on 16 vCPUs (AMD EPYC).", "r²SCAN single point with density of states (12 atoms, 108 k-points, 864-point k-mesh for the density of states, spin-polarised): 25 s on 16 vCPUs (AMD EPYC).", "r²SCAN+SOC single point with density of states (12 atoms, 108 k-points, 864-point k-mesh for the density of states): 2.3 min on 16 vCPUs (Intel Xeon).", "Together these used 2.5 vCPU-hours."]}}